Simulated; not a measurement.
{"formula": "YZr5Al3", "space_group": "P6_3/mcm", "property": "optical response and colour of a metal", "method": {"name": "r²SCAN", "program": "dft", "known_error": "In our tests on 21 metals, its reflectance near 633 nm missed the measured one by 4 percentage points in the median, but by 19 to 28 in copper, TiN and AuAl₂, and in an earlier test by 38 in VN."}, "notes": ["The spectrum is that of independent particles, without local fields or spin–orbit coupling. The free electrons' damping isn't calculated, but taken as 0.1 eV. The transitions between bands are smeared by 0.1 eV, and their lifetimes, which would smooth peaks and dips, are left out.", "A reflectance is a flat surface's at normal incidence, and the colour is that of its mirror reflection in daylight. They and ε are means over polarisations. The film is free-standing and has that mean ε, and the sunlight is AM1.5G. The sphere is far smaller than the wavelength, and a value for a range is a mean over photon energy. The dip is the lowest clear local minimum from 390 to 750 nm, and its place is only rough.", "The lowest plasmon is taken as the first energy at which ε₁ rises through zero with an ε₂ under 2, or under 5 if that zero is sharp. The strongest peak of energy loss can lie far higher. Over 8 eV ε₁ often grazes zero, so the plasmon can be many eV wide, and another zero could have counted. Its energy hasn't been tested against measurement."], "structure": {"cell": {"a": 8.576, "c": 6.025}, "sites": [["Y", "2b", 0, 0, 0], ["Zr", "4d", "1/3", "2/3", 0], ["Zr", "6g", 0.338, 0, 0.25], ["Al", "6g", 0.6632, 0, 0.25]], "relaxed_in": "r²SCAN", "starting_structure": "a calculated one from the Alexandria database"}, "values": {"unscreened_plasma_energy_of_free_electrons_eV": 3.09, "least_unscreened_plasma_energy_over_polarisations_eV": 2.91, "polarisation_of_plasmon_and_onset": "along c", "lowest_plasmon_eV": 15.08, "interband_onset_eV": null, "reflectance_percent": {"450 nm": 52, "550 nm": 51, "633 nm": 49, "650 nm": 51}, "permittivity_at_633_nm": {"ε1": 4.7, "ε2": 19}, "dip_in_reflectance": {"wavelength_nm": 620, "reflectance_percent": 49}, "interband_ε2": {"0.5 eV": 40, "0.75 eV": 19, "1 eV": 21, "1.25 eV": 27, "1.5 eV": 24, "2 eV": 19, "3 eV": 18, "5 eV": 7.0}, "colour_CIELAB": {"L*": 77, "a*": 0, "b*": -1, "C*": 1}, "sunlight_absorbed_by_an_opaque_piece_percent": 46, "daylight_through_a_10_nm_film_percent": 22, "width_of_hyperbolic_range_eV": 0.0, "absorption_of_a_small_sphere_in_water_um2_per_um3": {"400 to 700 nm": 12, "700 to 1350 nm": 5.0}, "mean_interband_ε2_from_800_to_2500_nm": 24}, "ground_state": {"method": "r²SCAN", "program": "dft", "energy_above_hull_meV_per_atom": 69, "magnetic_order": "none"}, "notes_on_the_results": {"notes": ["The free electrons' plasma energy is 3.09 eV (2.9 across c and 3.4 along c). The plasmon is given for light polarised along c, where the crystal conducts best. That polarisation's ε₁ first rises through zero at 0.96 eV, but with an ε₂ of 14 that is too damped to count as a plasmon. The lowest zero that is sharp, or has little loss, is the plasmon at 15.08 eV.", "Up to 8 eV, the mean ε₂ of the transitions between bands has local peaks of 27 at 1.3 eV and 7.2 at 6.9 eV. For light polarised along c, the ε₂ of the transitions between bands is already over 1 at 0.3 eV, the lowest energy that is looked at, so no onset is given. A clear window, in which it stays under 1 just above the plasmon, is looked for only where the plasmon lies under 5 eV.", "At 633 nm, depending on the polarisation, it reflects 51% across c and 45% along c, a contrast of 6 points.", "The absorption of a small sphere of it in water has no strong, clear peak between 0.5 and 5 eV, but rises to 76 μm² per μm³ by 5 eV. The sphere's plasmon needs ε₁ near −3.5 and a small ε₂.", "From 0.74 eV to 0.96 eV, ε₁ is negative for one polarisation and positive for another, and that is the widest of several such stretches. But to count as hyperbolic it has to be larger in size than ε₂ in both, and no such range is 0.05 eV wide. Within that stretch it comes nearest at 0.88 eV, where ε is 9.5 + 23i across c and −6.3 + 14i along c."]}, "run_times": {"this_property": ["r²SCAN single point with independent-particle optics (18 atoms, 175 k-points, 251 bands, k·p interpolation between the k-points): 2.1 min on 4 vCPUs (Intel Xeon)."]}}